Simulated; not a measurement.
{"formula": "KTlBeI4", "space_group": "P2_1/m", "property": "relaxed structure and formation energy", "method": {"name": "r²SCAN+rVV10", "program": "our DFT code"}, "notes": ["The values with spin–orbit coupling rest on a further run, with no atom moved. All the others leave it out. In our tests on six compounds, our DFT code and VASP differed by 0.01 eV per atom on average in the coupling's effect on the formation energy.", "The hull is built from a list of measured and predicted phases of these elements, in the same method. Most of those were relaxed by a learned potential and then loosely by DFT, which in a few left the potential's cell as it was.", "Without spin–orbit coupling, which lowers free atoms of Tl, Pb, Bi and Po, the cohesive energy is too high.", "A label such as I1 counts that element's sites, in the structure's order.", "The formation energy is relative to bcc K, hcp Tl, hcp Be and solid I₂.", "Our list of phases has no other structure of this formula, so none was compared.", "Without spin–orbit coupling, the gap in r²SCAN+rVV10 of a halide of Tl or Pb is typically about 10% too narrow.", "With spin–orbit coupling a gap in r²SCAN+rVV10 is usually too narrow, so it needn't be nearer the real one than the gap without."], "structure": {"cell": {"a": 7.293, "b": 7.738, "c": 9.74, "beta": 109.46}, "sites": [["K", "2e", 0.1973, 0.25, 0.0373], ["Tl", "2e", 0.291, 0.25, 0.586], ["Be", "2e", 0.8009, 0.25, 0.2164], ["I", "2e", 0.5837, 0.25, 0.3561], ["I", "2e", 0.6356, 0.25, 0.9536], ["I", "4f", -0.0136, 0.5015, 0.7197]], "relaxed_in": "r²SCAN+rVV10", "before_relaxation": {"source": "a calculated one from the Alexandria database", "space_group": "P2_1/m", "cell": {"a": 7.796, "b": 7.921, "c": 9.798, "beta": 108.31}, "sites": [["K", "2e", 0.2205, 0.25, 0.0502], ["Tl", "2e", 0.265, 0.25, 0.5682], ["Be", "2e", 0.7868, 0.25, 0.2094], ["I", "2e", 0.5947, 0.25, 0.3613], ["I", "2e", 0.6269, 0.25, 0.9537], ["I", "4f", 0.0099, 0.5065, 0.7325]]}}, "values": {"formation_energy_eV_per_atom": -0.979, "energy_above_hull_meV_per_atom": 3, "cohesive_energy_eV_per_atom": 2.83, "band_gap_eV": 3.66, "gap_is_direct": false, "least_direct_gap_eV": 3.68, "density_g_per_cm3": 4.87, "volume_Å3_per_atom": 37.02, "magnetic_order": "none", "formation_energy_with_spin_orbit_eV_per_atom": -0.94, "band_gap_with_spin_orbit_eV": 3.1, "least_direct_gap_with_spin_orbit_eV": 3.18, "dimensions_of_bonding": 3, "is_polar": false, "nearest_neighbours_Å": {"Be–I": 2.41, "K–I": 3.43, "Tl–I": 3.51}, "neighbours": {"K": "9 I at 3.43 to 4.05 Å and 1 Be at 3.84 Å", "Tl": "8 I at 3.51 to 3.97 Å", "Be": "4 I (1 at 2.41, 2 at 2.42 and 1 at 2.44 Å) [BeI₄ tetrahedron, angles 105 to 114°]", "I1": "1 Be at 2.41 Å, 1 K at 3.43 Å and 3 Tl (1 at 3.57 and 2 at 3.97 Å)", "I2": "1 Be at 2.44 Å, 4 K (1 at 3.55, 1 at 3.90 and 2 at 4.05 Å) and 1 Tl at 3.62 Å", "I3": "1 Be at 2.42 Å, 2 Tl at 3.51 and 3.56 Å and 2 K at 3.54 and 3.63 Å"}, "lowest_mixture_of_other_formulas": [{"formula": "K2BeI4", "space_group": "P2_1/m", "share_of_atoms": 0.5, "formation_energy_eV_per_atom": -1.259, "structure_is_by_analogy": true}, {"formula": "Tl2BeI4", "space_group": "P2_1", "share_of_atoms": 0.5, "formation_energy_eV_per_atom": -0.705, "structure_is_by_analogy": true}], "energy_above_that_mixture_meV_per_atom": 3}, "notes_on_the_results": {"notes": ["DFT reaches this structure both by itself and after a learned potential has taken the relaxation's first steps. No distortion of lower symmetry was looked for, except any that an order of spins or orbitals brings, so the crystal may be unstable against one.", "Through its 8 I, Tl shares edges with 4 Tl and 3 Be, and corners with 2 Tl and 2 Be. Through its 4 I, Be shares edges with 3 Tl, and corners with 2 Tl. That count leaves out K.", "No moments survive from a start with parallel spins.", "The band gap is indirect, from a point near k = (0.16, 0, −0.3) to Γ. At their nearest, the two edges' k-points lie 0.21 Å⁻¹ apart. The least direct gap lies at Γ. Here k is in the reciprocal axes of the conventional cell."], "on_the_method": {"known_error": "On compounds with a large volume per atom in our tests, it missed measured formation enthalpies by 0.06 eV per atom and volumes by 1.7% on average. Its competing phases and elements may have used any of our builds. Put on one zero, their energies agreed within 0.13 meV per atom in nine of ten, but about one magnetic run in fifty ended in another state."}}, "run_times": {"relaxation_and_ground_state": ["The learned potential PET-MAD, first guess at the structure, which DFT may not use (14 atoms): 15 s on 4 vCPUs (AMD EPYC).", "Our DFT code, r²SCAN+rVV10 single point, 2 runs (14 atoms, 3×3×3 k-mesh, spin-polarised): 12 to 15 s each on 16 vCPUs (Intel Xeon).", "Our DFT code, r²SCAN+rVV10 single point (14 atoms, 18 k-points): 18 s on 4 vCPUs (Intel Xeon).", "Our DFT code, r²SCAN+rVV10 relaxation, 4 runs (14 atoms): from 12 s (18 k-points, 5 steps) to 17 s (72 k-points, 2 steps) on 16 vCPUs (Intel Xeon), summing to 59 s.", "Our DFT code, r²SCAN+rVV10 single point with band energies, 2 runs (14 atoms, 24 k-points): 15 s (bands at 25 k-points) and 20 s (bands at 56 k-points) on 16 vCPUs (Intel Xeon).", "Our DFT code, r²SCAN+rVV10 single point with band energies (14 atoms, 24 k-points, bands at 10 k-points): 30 s on 4 vCPUs (Intel Xeon).", "Our DFT code, r²SCAN+rVV10+SOC single point with band energies, 2 runs (14 atoms, 18 k-points): 29 s (bands at 11 k-points) and 38 s (with a search for the band edges over many further k-points) on 16 vCPUs (Intel Xeon).", "Together these used 54 vCPU-minutes."]}}